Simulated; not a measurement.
{"formula": "Mg14CoMnO16", "space_group": "P4/mmm", "property": "vacancy", "of": {"defect": "Mn vacancy", "charge": 0}, "method": {"name": "r²SCAN+U (U = 2.3 eV on Co and 1.7 eV on Mn) supercell, relaxed in a fixed cell", "program": "dft", "known_error": ""}, "notes": ["It is in an antiferromagnetic supercell of 128 atoms that repeats every 12.0 Å.", "With a U, the energy of elemental Mn has a shift that is fitted to measured formation enthalpies.", "In the compound the chemical potential of Mn is at most its element's, and wherever it is lower, the vacancy costs less by as much.", "Only the neutral defect was calculated, though in a crystal with a gap a charged one may cost less.", "The remaining notes are on the crystal's structure and ground state.", "In our tests on oxides, the gap in r²SCAN with a U missed measured ones by 0.5 eV on average, and was about as often too wide as too narrow.", "r²SCAN+U can choose the wrong magnetic order, or give one to a crystal that really has none."], "caution": "The crystal's structure or ground state is in some doubt; see the notes after the results.", "structure": {"cell": {"a": 8.454, "c": 4.227}, "sites": [["Mg", "2e", 0, 0.5, 0.5], ["Mg", "4k", 0.2488, 0.2488, 0.5], ["Mg", "4l", 0.2497, 0, 0], ["Mg", "4n", 0.2477, 0.5, 0], ["Co", "1b", 0, 0, 0.5], ["Mn", "1d", 0.5, 0.5, 0.5], ["O", "1a", 0, 0, 0], ["O", "1c", 0.5, 0.5, 0], ["O", "2f", 0, 0.5, 0], ["O", "4j", 0.2499, 0.2499, 0], ["O", "4m", 0.2519, 0, 0.5], ["O", "4o", 0.2428, 0.5, 0.5]], "relaxed_in": "r²SCAN+U (U = 2.3 eV on Co and 1.7 eV on Mn)", "starting_structure": "a calculated one from the Materials Project"}, "values": {"formation_energy_with_its_atom_put_in_its_element_eV": 2.19, "element_as": "Mn's fitted energy", "change_of_net_moment_muB": 3.0}, "ground_state": {"method": "r²SCAN+U", "program": "dft", "energy_above_hull_meV_per_atom": 9, "magnetic_order": "antiferromagnetic"}, "notes_on_the_results": {"notes": ["Relaxing moves the nearest atoms: 6 O by 0.06 to 0.25 Å outwards.", "The crystal's gap in r²SCAN+U is 2.32 eV, and the vacancy leaves 2.0 empty states in it, about 0.8 eV above the valence band.", "If Mn's charge in the crystal is +2, as was assumed, its vacancy leaves two holes. A U can hold them on single atoms, so relaxations were started with them on chosen atoms, and with none chosen. In the lowest, they go mainly to 2 Mn at 4.2 Å from the empty site. The moment within those atoms' spheres is 3.3 μB, against 4.1 in the crystal. Every start ended in that state. No start put a lone hole on a single anion. Other placements may be lower.", "One Mn lies 8.5 Å away, about as far as the supercell reaches, yet its bond to one O, which is 6.3 Å from the defect, goes from 2.11 to 2.26 Å. So the distortion may be that of the defect and its copies together, and a lone one's may differ. A learned potential (PET-OMat) gave DFT its first guess, and found no other low minimum by pushing the atoms around this vacancy. Four further starting structures for DFT had a new bond between two of the vacancy's anions, or one anion moved into the empty site. Those gave no clearly lower form.", "The remaining notes are on the crystal's structure and ground state.", "The lowest calculated mixture of competing phases rests on the fitted energy of Co, with which that metal's compounds are usually off by 0.1 eV for each of its atoms, and seldom by over 0.3. Alloys and other metal-rich compounds of Co are left out in r²SCAN+U, and one of them might lower the mixture."]}, "run_times": {"this_property": ["The learned potential PET-OMat, relaxations of a supercell with a vacancy (127 atoms, 1 defect position): 2.0 min on 16 vCPUs (AMD EPYC).", "r²SCAN+U single point, 8 runs (spin-polarised): from 15 s (64 atoms, 12 k-points) to 2.3 min (127 atoms, 6 k-points) on 16 vCPUs, summing to 11 min.", "r²SCAN+U relaxation in a fixed cell, 15 runs (6 k-points, spin-polarised): from 67 s (128 atoms, 4 steps) to 10 min (127 atoms, 11 steps) on 16 vCPUs, summing to 76 min.", "Together these used 24 vCPU-hours.", "Its runs, timed or not, include those on the perfect crystal, but not any shared ones behind its element's energy."]}}